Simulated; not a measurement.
{"formula": "Ba2CdNpS5", "space_group": "Cmc2_1", "property": "relaxed structure and formation energy", "method": {"name": "r²SCAN+rVV10", "program": "dft", "known_error": "On compounds of Pa to Cm in our tests, with or without rVV10, it missed over 50 measured formation enthalpies by 0.07 to 0.08 eV per atom and 147 volumes by 2.2% on average."}, "notes": ["A learned potential took the relaxation's first steps, and DFT finished it. No distortion of lower symmetry was looked for, except any that an order of spins or orbitals brings, so the crystal may be unstable against one.", "The values with spin–orbit coupling rest on a further run, with no atom moved and the spins started along c. All the others leave it out. With Pa to Cm we haven't tested the coupling's effect on the formation energy against measurement, and it can differ much between functionals and between programs.", "The hull is built from a list of measured and predicted phases of these elements, in the same method. Most of those were relaxed by a learned potential and then loosely by DFT, which in a few left the potential's cell as it was.", "In our tests the cohesive energies of Th to Cm missed by up to 1 eV per atom.", "A label such as Ba1 counts that element's sites, in the structure's order.", "The formation energy is relative to bcc Ba, hcp Cd, α-Np and orthorhombic S₈.", "Our list of phases has no other structure of this formula, so none was compared.", "A partly filled 5f shell has several states in r²SCAN, and a calculation can end in one that is up to 0.1 eV per atom above the lowest, with another gap and another ranking of the magnetic orders.", "The moments on neptunium are the spins alone, without the orbital moment, which opposes the spin and is usually as large or larger. The real moments on neptunium, and their order, may be quite different, or they may vanish.", "Neptunium has no stable isotope, so this crystal is radioactive.", "With spin–orbit coupling a gap in r²SCAN+rVV10 is usually too narrow, so it needn't be nearer the real one than the gap without.", "r²SCAN+rVV10 can choose the wrong magnetic order, or give one to a crystal that really has none."], "caution": "Some of these results are doubtful; see the notes after them.", "values": {"formation_energy_eV_per_atom": -1.931, "energy_above_hull_meV_per_atom": 0, "cohesive_energy_eV_per_atom": 4.83, "band_gap_eV": 1.09, "gap_is_direct": true, "least_direct_gap_eV": 1.09, "density_g_per_cm3": 5.44, "volume_Å3_per_atom": 26.58, "magnetic_order": "ferromagnetic", "kind_of_order_is_decided_in_this_method": false, "net_moment_μB_per_formula_unit": 3.0, "formation_energy_with_spin_orbit_eV_per_atom": -1.927, "band_gap_with_spin_orbit_eV": 0.99, "dimensions_of_bonding": 3, "is_polar": true, "nearest_neighbours_Å": {"Cd–S": 2.44, "Np–S": 2.63, "Ba–S": 3.08}, "neighbours": {"Ba1": "8 S at 3.11 to 3.53 Å", "Ba2": "8 S at 3.08 to 3.50 Å", "Cd": "4 S (1 at 2.44, 2 at 2.51 and 1 at 2.83 Å) [CdS₄, with angles of 90, 95, 112 and 123°]", "Np": "6 S at 2.63 to 2.77 Å [NpS₆ octahedron, angles 81 to 100°]", "S1": "2 Cd at 2.51 Å, 1 Np at 2.72 Å and 2 Ba at 3.41 and 3.50 Å", "S2": "2 Np at 2.74 Å (100° apart) and 3 Ba (1 at 3.19 and 2 at 3.29 Å)", "S3": "2 Np at 2.77 Å, 1 Cd at 2.83 Å and 3 Ba (1 at 3.30 and 2 at 3.53 Å)", "S4": "1 Np at 2.63 Å and 4 Ba (2 at 3.23 and 2 at 3.24 Å)", "S5": "1 Cd at 2.44 Å and 4 Ba (2 at 3.08 and 2 at 3.11 Å)"}, "shortest_distances_of_other_pairs_Å": {"Cd–Np": 3.69}, "lowest_mixture_of_other_formulas": [{"formula": "BaNpS3", "space_group": "Pnma", "share_of_atoms": 0.556, "formation_energy_eV_per_atom": -2.157, "structure_is_by_analogy": true}, {"formula": "Ba2CdS3", "space_group": "Pnma", "share_of_atoms": 0.333, "formation_energy_eV_per_atom": -1.934, "structure_is_from": "the Materials Project"}, {"formula": "CdS", "space_group": "P6_3mc", "share_of_atoms": 0.111, "formation_energy_eV_per_atom": -0.786, "structure_is_from": "the Materials Project"}], "energy_above_that_mixture_meV_per_atom": -1}, "structure": {"cell": {"a": 4.178, "b": 17.809, "c": 12.864}, "sites": [["Ba", "4a", 0, 0.109, 0], ["Ba", "4a", 0, 0.1285, 0.376], ["Cd", "4a", 0, 0.457, 0.2366], ["Np", "4a", 0, 0.2076, 0.6721], ["S", "4a", 0, 0.0579, 0.6299], ["S", "4a", 0, 0.2862, 0.035], ["S", "4a", 0, 0.3076, 0.3117], ["S", "4a", 0, 0.3549, 0.6844], ["S", "4a", 0, 0.4955, 0.9144]], "relaxed_in": "r²SCAN+rVV10", "before_relaxation": {"source": "a calculated one from the Alexandria database", "space_group": "Cmc2_1", "cell": {"a": 4.201, "b": 18.098, "c": 13.009}, "sites": [["Ba", "4a", 0, 0.1089, 0], ["Ba", "4a", 0, 0.1283, 0.3734], ["Cd", "4a", 0, 0.4515, 0.2352], ["Np", "4a", 0, 0.2082, 0.6687], ["S", "4a", 0, 0.0606, 0.6267], ["S", "4a", 0, 0.2854, 0.0349], ["S", "4a", 0, 0.3055, 0.3053], ["S", "4a", 0, 0.3533, 0.6819], ["S", "4a", 0, 0.4966, 0.9103]]}}, "notes_on_the_results": {"notes": ["Through its 8 S, Ba1 shares faces with 3 Ba, edges with 3 Ba, 2 Cd and 3 Np, and corners with 4 Ba, 2 Cd and 3 Np. Through its 8 S, Ba2 shares faces with 3 Ba and 1 Np, edges with 3 Ba and 2 Np, and corners with 4 Ba, 5 Cd and 2 Np. Through its 4 S, Cd shares edges with 2 Ba and 2 Np, and corners with 7 Ba and 2 Cd (Cd–S–Cd 112°). Through its 6 S, Np shares a face with 1 Ba, edges with 5 Ba, 2 Cd and 2 Np, and corners with 5 Ba.", "The magnetic order is undecided, since the lowest states are too close to rank with confidence.", "The gap depends on the order: in r²SCAN+rVV10 and on the same k-points, another state, with opposed spins and no net moment, has a gap that is 0.08 eV wider.", "The band gap is direct, at the zone-boundary point k = (0.5, 0.5, 0). Both edges of the gap belong to the majority spin. The conduction bands are as low at a point near k = (0.43, 0.08, 0.06), to within 0.01 eV. r²SCAN puts the filled 5f levels of neptunium too high and the empty ones too low, so the real gap may be much wider than r²SCAN's. Here k is in the reciprocal axes of the conventional cell."]}, "run_times": {"relaxation_and_ground_state": ["The learned potential PET-OMat, first guess at the structure, which DFT may not use (18 atoms): 7 s on 4 vCPUs (AMD EPYC).", "r²SCAN+rVV10 single point, 5 runs (18 atoms): from 21 s (20 k-points, light settings) to 3.7 min (20 k-points, spin-polarised) on 4 vCPUs, summing to 11 min.", "r²SCAN+rVV10 single point, 11 runs (spin-polarised): from 57 s (36 atoms, 12 k-points, light settings) to 66 min (72 atoms, 24 k-points, light settings) on 16 vCPUs, summing to 95 min.", "r²SCAN+rVV10 single point, 2 runs (72 atoms, spin-polarised): 32 min (40 k-points) and 34 min (24 k-points) on 32 vCPUs (AMD EPYC).", "r²SCAN+rVV10 relaxation (18 atoms, 20 k-points, spin-polarised, 7 steps): 4.9 min on 16 vCPUs (Intel Xeon).", "r²SCAN+rVV10 single point with band energies, 3 runs (18 atoms, spin-polarised): from 1.9 min (20 k-points, bands at 14 k-points) to 7.3 min (160 k-points, bands at 48 k-points) on 16 vCPUs (Intel Xeon), summing to 16 min.", "r²SCAN+rVV10+SOC single point with band energies, 2 runs (18 atoms, 20 k-points): 3.5 min (bands at 14 k-points) and 35 min (with a search for the band edges over many further k-points) on 16 vCPUs.", "Together these used 77 vCPU-hours."]}}